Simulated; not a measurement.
{"formula": "Pd3Pt5", "space_group": "R-3m", "property": "magnetic moments under pressure", "method": {"name": "r²SCAN, from cells of slightly less and more volume with the shape and atoms relaxed, at 0 K", "program": "dft", "known_error": "In our tests of r²SCAN on three strongly magnetic metals, the net moment's fall with pressure was within 12% of the measured one in two of them, but three times too small in YFe₂, and in 29 crystals whose d ln m/d ln V was 1 or more, another meta-GGA found no magnetic order in half, and typically differed by a factor of two in the rest."}, "notes": ["The values leave out spin–orbit coupling."], "caution": "The crystal's structure or ground state is in some doubt; see the notes after the results.", "values": {"log_moment_slope_with_log_volume": null, "hydrostatic_bulk_modulus_GPa": 235}, "structure": {"cell": {"a": 5.539, "c": 13.649}, "sites": [["Pd", "9d", 0.5, 0, 0.5], ["Pt", "3a", 0, 0, 0], ["Pt", "3b", 0, 0, 0.5], ["Pt", "9e", 0.5, 0, 0]], "relaxed_in": "r²SCAN", "starting_structure": "a calculated one from the Alexandria database"}, "ground_state": {"method": "r²SCAN", "program": "dft", "energy_above_hull_meV_per_atom": 0, "magnetic_order": "ferromagnetic", "kind_of_order_is_decided_in_this_method": false}, "notes_on_the_results": {"notes": ["With 2% less and more volume (steps of 0.02 in ln V), and the shape and atoms relaxed, in the same magnetic order, the pressure changes by +5.04 and −4.35 GPa, which is a bulk modulus of 235 GPa. Each 1% of volume changes a by 0.31% and c by 0.37%.", "The moments are lost when squeezed, so no slope is given. From the squeezed cell to the stretched one, the integral of the spin density's size is 0.000, 0.077 and 0.226 μB per atom.", "The remaining notes are on the crystal's structure and ground state.", "Learned potentials relaxed some other structures of this formula and put them higher, and DFT didn't calculate them, so one may still be lower.", "The magnetic order is undecided, since the lowest states are too close to rank with confidence. DFT often gives a metal weak moments that the real one lacks, so this one's may not be real.", "The moments vanish in a run with spin–orbit coupling, so the magnetic order that is given may exist only without it."]}, "run_times": {"this_property": ["r²SCAN relaxation in a fixed cell, 6 runs (8 atoms, 9×9×9 k-mesh, spin-polarised, 1 step): 17 to 34 s each on 16 vCPUs (Intel Xeon), summing to 2.4 min."]}}